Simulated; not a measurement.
{"formula": "WO3", "space_group": "Pm-3m", "property": "lattice thermal conductivity", "of": {"temperature_K": 300}, "method": {"name": "harmonic phonons by finite displacements in r²SCAN", "program": "Our DFT code for the forces and phonopy 4.13 for the interpolation, with our own scripts for the force constants and sums", "known_error": "In our tests of r²SCAN, 11 of 136 crystals with a measured structure had an imaginary mode, and in 7 crystals whose lowest mode was at 20i to 73i cm⁻¹, VASP's lay within 9 cm⁻¹ of it."}, "notes": ["The values leave out spin–orbit coupling.", "The remaining notes are on the crystal's structure and ground state.", "With spin–orbit coupling a gap in r²SCAN is usually too narrow, so it needn't be nearer the real one than the gap without."], "caution": "The crystal's structure or ground state is in some doubt; see the notes after the results.", "structure": {"cell": {"a": 3.796}, "sites": [["W", "1a", 0, 0, 0], ["O", "3d", 0.5, 0, 0]], "relaxed_in": "r²SCAN", "starting_structure": "a calculated one from the Materials Project"}, "values": {"conductivity_W_per_m_K": null}, "ground_state": {"method": "r²SCAN", "program": "our DFT code", "energy_above_hull_meV_per_atom": 45, "magnetic_order": "none"}, "notes_on_the_results": {"notes": ["No conductivity was calculated, since the Boltzmann equation needs every phonon to be real.", "There are imaginary modes at 5 of the 6 wavevectors that were calculated. The lowest calculated mode is 302i cm⁻¹ at Γ. It has 79% of its kinetic energy on O and 21% on W. O moves furthest. So the crystal would distort at 0 K.", "The remaining notes are on the crystal's structure and ground state.", "The crystal lies 45 meV per atom above another structure of this formula, a measured one (COD 2106293) in space group P-1.", "At its size, the gap in r²SCAN is typically 20 to 40% too narrow, by our tests, and can be under half the real one."]}, "run_times": {"this_property": ["Our DFT code, r²SCAN single point, 3 runs (4 atoms, 1,024 k-points): 5 to 15 s each on 4 vCPUs (AMD EPYC), summing to 35 s.", "Our DFT code, r²SCAN single point, 10 runs: from 8 s (8 atoms, 512 k-points) to 19 s (16 atoms, 256 k-points) on 16 vCPUs (AMD EPYC), summing to 2.1 min.", "Our DFT code, r²SCAN DFPT permittivity and Born charges with their ground state (4 atoms, 256 k-points, 256-point k-mesh for the density and further k-points of its own for the field's response): 9 s on 4 vCPUs (AMD EPYC).", "phonopy, phonon spectrum and thermal properties from given force constants (4 atoms): 2 s on 4 vCPUs (AMD EPYC).", "phonopy, phonon density of states from given force constants (4 atoms): 2 s on 4 vCPUs (AMD EPYC).", "Together these used 38 vCPU-minutes."]}}